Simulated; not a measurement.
{"formula": "Tl3AsS4", "space_group": "Pnma", "property": "the gap, split-off energies, and Rashba and valley splittings of an insulator", "method": {"name": "a study of the band edges with spin–orbit coupling, starting from the crystal as relaxed in r²SCAN+rVV10", "program": "dft", "settings": {"functional": "r2SCAN"}, "run_in": "r²SCAN with spin–orbit coupling", "as_run": ["The DFT code calculated the crystal again in r²SCAN with spin–orbit coupling, self-consistently and with no atom moved."], "in_general": "The DFT code finds the band edges self-consistently with spin–orbit coupling, on the ground state's structure. A Rashba or other linear coefficient is half the slope at which the spins' branches part, from where time reversal joins them. In r²SCAN, split-off energies lie typically 5% under the measurements in Carrier and Wei (arXiv:cond-mat/0403409). One giant Rashba splitting matches Sakano's photoemission (arXiv:1205.3005). The gaps are too narrow. The DFT code gives the levels and spins. Our own scripts take their differences and slopes, and take the crystal field out of a split-off energy by Hopfield's model."}, "notes": ["The DFT code calculated the crystal again in r²SCAN with spin–orbit coupling, self-consistently and with no atom moved.", "The crystal has an inversion, which with time reversal keeps every level twofold, so no band's spins are split."], "values": {"band_gap_with_spin–orbit_coupling_in_r²SCAN_in_eV": 1.63, "split-off_energy_of_the_valence_edge_in_r²SCAN_in_eV": null, "spin_splitting_at_the_valence_edge_in_r²SCAN_in_meV": 0, "linear_coefficient_of_the_valence_edge's_spin_splitting_in_r²SCAN_in_eV_Å": 0, "share_of_Rashba's_pattern_in_the_valence_edge's_spins_in_r²SCAN_in_%": 0, "share_of_the_valence_edge's_spins_on_one_axis_in_r²SCAN_in_%": null, "overall_share_of_the_valence_edge's_spins_on_one_axis_in_r²SCAN_in_%": null, "split-off_energy_of_the_conduction_edge_in_r²SCAN_in_eV": null, "spin_splitting_at_the_conduction_edge_in_r²SCAN_in_meV": 0, "linear_coefficient_of_the_conduction_edge's_spin_splitting_in_r²SCAN_in_eV_Å": 0, "share_of_Rashba's_pattern_in_the_conduction_edge's_spins_in_r²SCAN_in_%": 0, "share_of_the_conduction_edge's_spins_on_one_axis_in_r²SCAN_in_%": null, "overall_share_of_the_conduction_edge's_spins_on_one_axis_in_r²SCAN_in_%": null, "valley_splitting_of_the_valence_edge_in_r²SCAN_in_meV": 0}, "structure": {"cell": {"a": 8.889, "b": 10.781, "c": 9.083}, "sites": [["Tl", "4c", 0.1121, 0.25, 0.1098], ["Tl", "8d", 0.0633, 0.5485, 0.3045], ["As", "4c", 0.2187, 0.25, 0.5271], ["S", "4c", 0.1936, 0.25, 0.7674], ["S", "4c", 0.494, 0.25, 0.0674], ["S", "8d", 0.1565, 0.5854, 0.9644]], "relaxed_in": "r²SCAN+rVV10", "starting_structure": "a measured one from the Crystallography Open Database"}, "notes_on_the_results": {"notes": ["Band gap with the coupling: 1.63 eV, indirect, from the zone-boundary point k = (0, 0, 0.5) to a point near k = (0.21, 0, 0), against 1.72 eV without it. Here k is in the reciprocal axes of the conventional cell.", "Without the coupling, neither edge is a threefold level that lies clear of the other bands, so no split-off energy is given."]}, "run_times": {"this_calculation": ["r²SCAN single point (32 atoms, 3×3×3 k-mesh): 26 s on 4 vCPUs (AMD EPYC).", "r²SCAN single point (32 atoms, 54 k-points): 10 s on 16 vCPUs (AMD EPYC).", "r²SCAN single point with band energies, 3 runs (32 atoms, 3×3×3 k-mesh): from 28 s (bands at 7 k-points) to 34 s (bands at 49 k-points) on 16 vCPUs (Intel Xeon), summing to 93 s.", "r²SCAN+SOC single point with band energies (32 atoms, 3×3×3 k-mesh, with a search for the band edges over many further k-points): 65 s on 16 vCPUs (Intel Xeon).", "Together these used 47 vCPU-minutes."]}}